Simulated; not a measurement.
{"formula": "Mn2FeCr3O8", "space_group": "R-3m", "property": "electronic permittivity and Born charges", "method": {"name": "HSE06 perturbation theory, with the ions held, on the structure from r²SCAN+U (U = 1.7 eV on Mn, 2.5 eV on Fe and 1 eV on Cr), in its magnetic order and averaged over that order's domains", "program": "dft", "known_error": "In our tests of HSE06 on 15 magnetic insulators, beside four in which it gave no value or didn't finish, the electronic permittivity was typically 6% from the measured one, and no crystal's mean error was much over 10%, except in two compounds of Eu, whose values were 20 and 51% too high."}, "notes": ["The indices and the reflectance, at normal incidence, hold well below the gap and above the vibrations, and the polarisability is by Clausius and Mossotti's relation. A single permittivity is a mean over directions, and the single index and the reflectance follow from the mean electronic permittivity. The principal indices are listed lowest first, and the birefringence is their spread.", "Tensors have x along a and y in the plane of a and b, and a Born tensor is that of the atom at its site's listed position, with a row for each direction of the field. An element's sites are numbered in the structure's order.", "The structure's stability wasn't tested in HSE06.", "The remaining notes are on the crystal's structure and ground state.", "In our tests on oxides, the gap in r²SCAN with a U missed measured ones by 0.5 eV on average, and was about as often too wide as too narrow.", "r²SCAN+U can choose the wrong magnetic order, or give one to a crystal that really has none."], "caution": "The crystal's structure or ground state is in some doubt; see the notes after the results.", "structure": {"cell": {"a": 5.985, "c": 14.698}, "sites": [["Mn", "6c", 0, 0, 0.376], ["Fe", "3a", 0, 0, 0], ["Cr", "9d", 0.5, 0, 0.5], ["O", "6c", 0, 0, 0.2364], ["O", "18h", 0.1497, 0.8503, 0.0891]], "relaxed_in": "r²SCAN+U (U = 1.7 eV on Mn, 2.5 eV on Fe and 1 eV on Cr)", "starting_structure": "a calculated one from the Materials Project"}, "values": {"electronic_permittivity": 4.66, "refractive_index": 2.16, "principal_refractive_indices": [2.144, 2.166, 2.166], "birefringence": 0.022, "reflectance_below_the_gap": 0.135, "electronic_polarisability_Å3_per_formula_unit": 19.9, "electronic_permittivity_tensor": [[4.69, 0, 0], [0, 4.69, 0], [0, 0, 4.6]], "born_charges_e": [{"site": "Mn", "mean": 2.29, "tensor": [[2.25, 0, 0], [0, 2.25, 0], [0, 0, 2.38]]}, {"site": "Fe", "mean": 3.68, "tensor": [[3.03, 0, 0], [0, 3.03, 0], [0, 0, 4.96]]}, {"site": "Cr", "mean": 2.98, "tensor": [[2.36, 0, 0], [0, 4.06, -0.55], [0, -0.6, 2.53]]}, {"site": "O1", "mean": -2.09, "tensor": [[-2.09, 0, 0], [0, -2.09, 0], [0, 0, -2.08]]}, {"site": "O2", "mean": -2.17, "tensor": [[-2.14, -0.03, -0.03], [-0.03, -2.18, 0.02], [0.12, -0.07, -2.19]]}]}, "ground_state": {"method": "r²SCAN+U", "program": "dft", "energy_above_hull_meV_per_atom": 3, "magnetic_order": "antiferromagnetic"}, "notes_on_the_results": {"notes": ["The remaining notes are on the crystal's structure and ground state.", "In rougher runs, whose k-points may differ, another magnetic order lies only 2.1 meV per Mn or Fe or Cr atom above the one that is given, and has a gap in r²SCAN+U that is about 0.3 eV narrower.", "In its magnetic order, a distortion strains the crystal by up to 0.4% and shifts atoms by up to 0.02 Å, which is averaged out in the structure that is given."]}, "run_times": {"this_property": ["HSE06 single point (28 atoms, 18 k-points, spin-polarised): 50 s on 16 vCPUs (AMD EPYC).", "HSE06 DFPT permittivity and Born charges with their ground state (28 atoms, 18 k-points, further k-points of its own for the field's response, spin-polarised): 4.1 min on 32 vCPUs (AMD EPYC).", "Together these used 2.4 vCPU-hours."]}}